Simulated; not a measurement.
{"formula": "LuBe13", "space_group": "Fm-3c", "property": "relaxed structure and formation energy", "method": {"name": "r²SCAN", "program": "dft", "known_error": "On alloys and other crystals with few anions or none in our tests, it missed measured formation enthalpies by 0.05 eV per atom and volumes by 1.5% on average. Its competing phases and elements may have used one too. Put on one zero, their energies agreed within 0.13 meV per atom in nine of ten, but about one magnetic run in fifty ended in another state."}, "notes": ["A learned potential took the relaxation's first steps, and DFT finished it. No distortion of lower symmetry was looked for, except any that an order of spins or orbitals brings, so the crystal may be unstable against one.", "The hull is built from a list of measured and predicted phases of these elements, in the same method. Most of those were relaxed by a learned potential and then loosely by DFT, which in a few left the potential's cell as it was.", "The states at the Fermi level are averaged over about 0.1 eV.", "A label such as Be1 counts that element's sites, in the structure's order.", "The formation energy is relative to hcp Lu (ferromagnetic in r²SCAN, unlike the real metal; the moments lower it by about 25 meV per atom) and hcp Be.", "Our list of phases has no other structure of this formula, so none was compared."], "structure": {"cell": {"a": 10.099}, "sites": [["Lu", "8a", 0.25, 0.25, 0.25], ["Be", "8b", 0, 0, 0], ["Be", "96i", 0, 0.1147, 0.177]], "relaxed_in": "r²SCAN", "before_relaxation": {"source": "a calculated one from the Materials Project", "space_group": "Fm-3c", "cell": {"a": 10.118}, "sites": [["Lu", "8a", 0.25, 0.25, 0.25], ["Be", "8b", 0, 0, 0], ["Be", "96i", 0, 0.1147, 0.1771]]}}, "values": {"formation_energy_eV_per_atom": -0.193, "energy_above_hull_meV_per_atom": 0, "cohesive_energy_eV_per_atom": 4.03, "band_gap_eV": 0.0, "states_at_fermi_level_per_eV_per_atom": 0.17, "unenhanced_sommerfeld_coefficient_mJ_per_K2_per_mol_of_atoms": 0.4, "density_g_per_cm3": 3.77, "volume_Å3_per_atom": 9.2, "magnetic_order": "none", "dimensions_of_bonding": 3, "is_polar": false, "nearest_neighbours_Å": {"Be–Be": 2.13, "Lu–Be": 2.96}, "neighbours": {"Lu": "24 Be at 2.96 Å", "Be1": "12 Be at 2.13 Å [icosahedron]", "Be2": "10 Be at 2.13 to 2.32 Å and 2 Lu at 2.96 Å"}, "lowest_mixture_of_other_formulas": [{"formula": "Lu2Be17", "space_group": "R-3m", "share_of_atoms": 0.679, "formation_energy_eV_per_atom": -0.173, "structure_is_by_analogy": true}, {"formula": "Be", "share_of_atoms": 0.321}], "energy_above_that_mixture_meV_per_atom": -76}, "measured": ["Measured: density 3.681 g/cm³ (X-ray density)."], "notes_on_the_results": {"notes": ["The relaxed crystal is itself among the listed phases, one from the Materials Project, and the Materials Project or the COD lists a sample in its space group.", "No moments survive from a start with parallel spins."]}, "run_times": {"relaxation_and_ground_state": ["r²SCAN single point, 4 runs (28 atoms): from 7 s (5×5×5 k-mesh, light settings) to 16 s (4×4×4 k-mesh, spin-polarised) on 4 vCPUs (AMD EPYC), summing to 43 s.", "r²SCAN relaxation (28 atoms, 6×6×6 k-mesh, 5 steps): 8 s on 16 vCPUs (AMD EPYC).", "r²SCAN single point with band energies (28 atoms, 6×6×6 k-mesh, bands at 47 k-points): 6 s on 16 vCPUs (AMD EPYC).", "Together these used 6.6 vCPU-minutes."]}}